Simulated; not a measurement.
{"formula": "Ba2MnTe2F2", "space_group": "P-4m2", "property": "band gap and magnetic moments under pressure", "method": {"name": "r²SCAN+rVV10, from cells of slightly less and more volume with the shape and atoms relaxed, at 0 K", "program": "dft", "known_error": "In our tests of r²SCAN on nine mostly stiff crystals without moments, the gap's dE/d ln V was on average 1.0 eV from the measured one and its dE/dP 7 meV per GPa, though a soft crystal's error per GPa can be many times that, and those tests say nothing of a magnet's slopes."}, "notes": ["The slopes leave out spin–orbit coupling, which can change them.", "The remaining notes are on the crystal's structure and ground state.", "Without a U, the gap in r²SCAN+rVV10 of a compound with moments on an open d shell can be several times too narrow.", "r²SCAN+rVV10 can choose the wrong magnetic order, or give one to a crystal that really has none."], "caution": "Some of these results are doubtful; see the notes after them.", "values": {"gap_slope_with_pressure_meV_per_GPa": -3.8, "gap_slope_with_log_volume_eV": 0.16, "least_direct_gap_slope_with_log_volume_eV": 0.77, "log_moment_slope_with_log_volume": 0.21, "hydrostatic_bulk_modulus_GPa": 43.4}, "structure": {"cell": {"a": 4.446, "c": 9.55}, "sites": [["Ba", "2g", 0, 0.5, 0.3496], ["Mn", "1a", 0, 0, 0], ["Te", "2g", 0, 0.5, 0.8341], ["F", "1c", 0.5, 0.5, 0.5], ["F", "1d", 0, 0, 0.5]], "relaxed_in": "r²SCAN+rVV10", "starting_structure": "a calculated one from the Open Quantum Materials Database"}, "ground_state": {"method": "r²SCAN+rVV10", "program": "dft", "energy_above_hull_meV_per_atom": 0, "band_gap_eV": 1.98, "band_gap_with_spin_orbit_eV": 1.93, "magnetic_order": "antiferromagnetic"}, "notes_on_the_results": {"notes": ["With 2% less and more volume (steps of 0.02 in ln V), and the shape and atoms relaxed, in the same magnetic order, the pressure changes by +0.90 and −0.84 GPa, which is a bulk modulus of 43.4 GPa. Each 1% of volume changes a by 0.19% and c by 0.63%.", "The r²SCAN+rVV10 gap changes by −5 meV when squeezed and by +2 meV when stretched, so dE/d ln V is 0.16 eV and dE/dP is −3.8 meV per GPa. The two sides differ, so that slope is rough.", "The least direct gap changes by −17 meV when squeezed and by +14 meV when stretched, so its dE/d ln V is 0.77 eV and its dE/dP is −17.7 meV per GPa.", "The integral of the spin density's size, which is 0.68 μB per atom, changes by −0.43% when squeezed and by +0.41% when stretched, so d ln m/d ln V is 0.21.", "A slope of under 1 eV in the volume is within the method's error, so even its sign is unsure."]}, "run_times": {"this_property": ["r²SCAN+rVV10 relaxation in a fixed cell, 7 runs (14 atoms, 100 k-points, spin-polarised): from 21 s (2 steps) to 49 s (3 steps) on 16 vCPUs (Intel Xeon), summing to 3.4 min.", "r²SCAN+rVV10 single point with band energies, 3 runs (14 atoms, 100 k-points, bands at 31 k-points, spin-polarised): 21 to 45 s each on 16 vCPUs (Intel Xeon), summing to 97 s.", "Together these used 81 vCPU-minutes."]}}